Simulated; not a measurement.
{"formula": "Ga4BiAs3", "space_group": "Amm2", "property": "Seebeck coefficient against doping and temperature", "of": {"carriers": "electrons"}, "method": {"name": "Boltzmann equation at a constant relaxation time, on HSE06's bands with spin–orbit coupling, as our own script fitted them to its levels and r²SCAN's", "program": "The DFT code and BoltzTraP2 26.3.1", "known_error": "In our tests on five undoped semimetals at 300 K, it had the wrong sign in two, and missed the measured coefficients by 8 to 79 μV/K, while it gave another, Fe₂VAl, a false gap of about 1 eV. In later tests with the DFT code on ScAs and WSi₂, whose bands overlap by over 1 eV, it had the right signs, and missed their small coefficients by up to 7 μV/K. In our tests on 16 doped crystals with gaps under 1 eV in r²SCAN, it missed 66 measured coefficients by 20 μV/K in the median, and nine in ten by under 70."}, "notes": ["BoltzTraP2 interpolated the bands from 385 k-points that symmetry leaves distinct, and misses further points near the edges by about 2 meV.", "Each mass is that of one parabolic band with as many electrons and the same conductivity or Seebeck coefficient. Those are of the electrons alone, and count the undoped crystal's own among them.", "The values without an axis are for grains of all orientations side by side.", "While one sign of carrier conducts, the coefficient depends on how the relaxation time changes with energy, and not on its length. The second set of values has scattering in proportion to the density of states, which in doped crystals missed measurements by more, nearly always falling short, and sometimes had the wrong sign.", "Doping only moves the Fermi level in the static crystal's bands, which is crude at 10²¹ per cm³. Phonon drag and polarons are left out, and whether the crystal can be so doped or so heated isn't calculated."], "caution": "Some of these results are doubtful; see the notes after them.", "values": {"net_doping_per_cm3": [1e+18, 1e+19, 1e+20, 1e+21], "seebeck_coefficient_microvolt_per_K": {"300 K": [-54, -111, -39, null], "600 K": [-10, -100, -79, null], "900 K": [-18, -69, -120, null]}, "seebeck_coefficient_with_scattering_by_density_of_states_microvolt_per_K": {"300 K": [-122, -73, 9, null], "600 K": [-99, -103, 6, null], "900 K": [-85, -88, -12, null]}, "seebeck_coefficient_by_axis_microvolt_per_K": {"a": {"300 K": [-33, -99, -37, null], "600 K": [35, -76, -78, null], "900 K": [33, -28, -118, null]}, "b": {"300 K": [-67, -112, -42, null], "600 K": [-53, -116, -83, null], "900 K": [-75, -108, -125, null]}, "c": {"300 K": [-79, -126, -39, null], "600 K": [-41, -119, -77, null], "900 K": [-49, -92, -118, null]}}, "conductivity_over_relaxation_time_1e18_per_ohm_m_s": {"300 K": [0.46, 1.7, 14, null], "600 K": [1.7, 2.3, 13, null], "900 K": [3.4, 3.7, 13, null]}, "conductivity_over_relaxation_time_by_axis_1e18_per_ohm_m_s": {"a": {"300 K": [0.67, 2.1, 16, null], "600 K": [2.3, 2.8, 16, null], "900 K": [4.7, 4.8, 16, null]}, "b": {"300 K": [0.38, 1.5, 11, null], "600 K": [1.3, 1.9, 11, null], "900 K": [2.5, 2.9, 11, null]}, "c": {"300 K": [0.35, 1.6, 13, null], "600 K": [1.5, 2.2, 13, null], "900 K": [3.1, 3.5, 13, null]}}, "undoped_seebeck_coefficient_microvolt_per_K": {"300 K": 23, "600 K": 5, "900 K": -12}, "undoped_seebeck_coefficient_with_scattering_by_density_of_states_microvolt_per_K": {"300 K": -108, "600 K": -95, "900 K": -85}, "undoped_seebeck_coefficient_by_axis_microvolt_per_K": {"a": {"300 K": 38, "600 K": 51, "900 K": 40}, "b": {"300 K": 10, "600 K": -41, "900 K": -70}, "c": {"300 K": 6, "600 K": -26, "900 K": -43}}, "undoped_conductivity_over_relaxation_time_1e18_per_ohm_m_s": {"300 K": 0.43, "600 K": 1.7, "900 K": 3.4}, "undoped_conductivity_over_relaxation_time_by_axis_1e18_per_ohm_m_s": {"a": {"300 K": 0.62, "600 K": 2.4, "900 K": 4.7}, "b": {"300 K": 0.35, "600 K": 1.3, "900 K": 2.5}, "c": {"300 K": 0.32, "600 K": 1.5, "900 K": 3.1}}, "undoped_carriers_of_each_sign_per_cm3": {"300 K": 1.3e+18, "600 K": 5.8e+18, "900 K": 1.3e+19}, "fermi_level_above_the_conduction_band_bottom_eV": {"300 K": [0.01, 0.08, 0.37, null], "600 K": [0.02, 0.07, 0.35, null], "900 K": [0.04, 0.08, 0.32, null]}, "conductivity_mass_in_electron_masses": {"300 K": [0.15, 0.16, 0.21, null], "600 K": [0.17, 0.17, 0.21, null], "900 K": [0.18, 0.18, 0.21, null]}, "seebeck_mass_in_electron_masses": {"300 K": [0.18, 0.2, 0.28, null], "600 K": [0.19, 0.19, 0.3, null], "900 K": [0.21, 0.21, 0.33, null]}, "highest_power_factor_over_relaxation_time_1e10_W_per_m_K2_s": {"300 K": 4.0, "600 K": 16, "900 K": 35}, "doping_at_that_power_factor_per_cm3": {"300 K": 2e+20, "600 K": 2e+20, "900 K": 3e+20}, "seebeck_coefficient_at_that_power_factor_microvolt_per_K": {"300 K": -40, "600 K": -76, "900 K": -105}, "with_a_coefficient_of_at_least_100_microvolt_per_K": {"highest_power_factor_over_relaxation_time_1e10_W_per_m_K2_s": {"300 K": 2.2, "600 K": 4.8}, "doping_at_that_power_factor_per_cm3": {"300 K": 1e+19, "600 K": 3e+19}, "seebeck_coefficient_at_that_power_factor_microvolt_per_K": {"300 K": -101, "600 K": -100}}, "gap_of_these_bands_eV": 0.04}, "structure": {"cell": {"a": 4.104, "b": 8.231, "c": 11.665}, "sites": [["Ga", "2a", 0, 0, 0], ["Ga", "2a", 0, 0, 0.4841], ["Ga", "4e", 0.5, 0.2371, 0.2298], ["Bi", "2b", 0.5, 0, 0.8603], ["As", "2b", 0.5, 0, 0.3599], ["As", "4d", 0, 0.2495, 0.6109]], "relaxed_in": "r²SCAN+rVV10", "starting_structure": "a calculated one from the Alexandria database"}, "ground_state": {"method": "r²SCAN+rVV10", "program": "dft", "energy_above_hull_meV_per_atom": 61, "magnetic_order": "none"}, "notes_on_the_results": {"notes": ["The bands are r²SCAN's, corrected by a fit to HSE06's own levels at 63 k-points. Near the edges the fit misses a point that is left out of it by about 14 meV, on average.", "The bands have a gap of 0.04 eV, against an overlap of 0.02 eV in r²SCAN with spin–orbit coupling. A narrow gap or an overlap can change much with the method, and these results with it. HSE06 was made self-consistent on a thin k-mesh, which can widen a narrow gap by about 0.05 eV.", "Within 0.3 eV of their bottom, the conduction bands have minima at a point near k = (0.03, 0, 0) (2 valleys, with one spin). Here k is in the reciprocal axes of the conventional cell. Near the valence band's top the fit misses one of HSE06's own levels by 27 meV. Valleys with a barrier of under 15 meV between them count as one. Where the coupling parts the spins, a valley that is named for a point may lie beside it.", "If the real crystal has a gap, even HSE06 may leave it too narrow or closed, since the structure was relaxed without one, which can move the bonds that set it.", "The undoped crystal's own electrons and holes change the coefficient by 10 μV/K or more up to 10¹⁸ per cm³ at 300 K, up to 10¹⁹ at 600 K and up to 10¹⁹ at 900 K, and the second set's often at heavier doping and lower temperature too. Those values hang on the gap, and on giving electrons and holes the same relaxation time.", "The undoped values hang on the gap, and the coefficient above all on the assumption that electrons and holes have the same relaxation time. At 300 and 600 K the two sets disagree even in its sign, so the bands alone don't settle it.", "A null Seebeck coefficient at one doping is where the Fermi level would lie over 0.5 eV beyond the gap, which wasn't calculated.", "The highest power factor is sought among the dopings of 10¹⁷ to 10²¹ per cm³ that give the coefficient the carriers' own sign, and leave the Fermi level within 0.5 eV of the gap. At 300, 600 and 900 K it is still rising at one of those limits. At 300 and 600 K its coefficient is under 100 μV/K in size, so the carriers' own conduction of heat would leave a poor thermoelectric.", "The remaining notes are on the crystal's structure and ground state.", "The ground state's bands, in r²SCAN+rVV10, touch or overlap only slightly, and that functional can close a real gap."]}, "run_times": {"this_property": ["r²SCAN single point, 3 runs (8 atoms): from 9 s (54 k-points) to 24 s (432 k-points) on 4 vCPUs (AMD EPYC), summing to 52 s.", "r²SCAN single point with band energies, 2 runs (8 atoms, 240 k-points): 22 s (bands at 185 k-points) and 25 s (bands at 609 k-points) on 16 vCPUs (AMD EPYC).", "r²SCAN single point with band energies, 3 runs (8 atoms, 240 k-points): from 23 s (bands at 22 k-points) to 24 s (bands at 16 k-points) on 4 vCPUs (AMD EPYC), summing to 70 s.", "r²SCAN+SOC single point with band energies, 9 runs (8 atoms, 250 k-points): from 27 s (bands at 4 k-points) to 61 s (bands at 94 k-points) on 16 vCPUs, summing to 6.6 min.", "Gaussian-process model of a hybrid's correction to the bands, 4 runs: 2 to 3 s each on 4 vCPUs (Intel Xeon), summing to 9 s.", "HSE06+SOC single point with band energies, 3 runs (8 atoms, 16 k-points, light settings): from 3.5 min (bands at 17 k-points) to 4.8 min (bands at 21 k-points) on 16 vCPUs (AMD EPYC), summing to 13 min.", "BoltzTraP2, band interpolation and Boltzmann transport (8 atoms, 12 bands, 385 irreducible k-points): 22 s on 4 vCPUs (Intel Xeon).", "BoltzTraP2, band interpolation and search for valleys (8 atoms, 12 bands, 385 irreducible k-points): 18 s on 4 vCPUs (Intel Xeon).", "Together these used 5.5 vCPU-hours."]}}